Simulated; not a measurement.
{"formula": "Ti8MnGa2", "space_group": "Immm", "property": "Bader charges", "method": {"name": "r²SCAN, with Bader's analysis of the density", "program": "our DFT code", "known_error": "In our tests on over 100 crystals, our DFT code's and VASP's mean charges of an element differed by 0.01 e in the median, and by about 0.3 e at most, in perchlorates, where our DFT code's match a calculation with all the electrons."}, "notes": ["A Bader charge is not an oxidation state: in a salt it's usually smaller, and in an alloy it also counts how the atoms share the space.", "Our own script averages the atoms' charges, and gives any maximum of the density on a bond between two like atoms of a non-metal or metalloid to those atoms.", "Electrons between the atoms, as in an electride, count as an atom's unless the density has a maximum there.", "The remaining notes are on the crystal's structure and ground state.", "r²SCAN can give a metal moments that are too large, or that the real one lacks, and can choose the wrong order."], "caution": "The crystal's structure or ground state is in some doubt; see the notes after the results.", "values": {"mean_charges_e": {"Ti": 0.74, "Mn": -2.2, "Ga": -1.85}, "mean_basin_volumes_Å3": {"Ti": 13.5, "Mn": 22.0, "Ga": 24.2}}, "structure": {"cell": {"a": 4.562, "b": 6.015, "c": 13.001}, "sites": [["Ti", "4g", 0, 0.2621, 0], ["Ti", "4i", 0, 0, 0.1775], ["Ti", "8l", 0, 0.2339, 0.3685], ["Mn", "2b", 0, 0.5, 0.5], ["Ga", "4j", 0.5, 0, 0.3128]], "relaxed_in": "r²SCAN", "starting_structure": "a calculated one from the Alexandria database"}, "ground_state": {"method": "r²SCAN", "program": "our DFT code", "energy_above_hull_meV_per_atom": 38, "magnetic_order": "antiferromagnetic"}, "notes_on_the_results": {"notes": ["The remaining notes are on the crystal's structure and ground state.", "In its magnetic order, a distortion shifts atoms by up to 0.03 Å, which is averaged out in the structure that is given."]}, "run_times": {"this_property": ["Our DFT code, r²SCAN single point with Bader charges (22 atoms, 288 k-points, spin-polarised): 87 s on 16 vCPUs (AMD EPYC)."]}}